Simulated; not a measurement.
{"formula": "LaFeC2", "space_group": "Amm2", "property": "altermagnetism and spin splitting", "method": {"name": "r²SCAN", "program": "dft", "known_error": "Its classing of a given order agreed with a second analysis for all 137 antiferromagnets in our tests, so it is as sure as the calculated order and structure."}, "notes": ["In the calculated order, spins are opposed in half of the Fe–Fe pairs at 3.78 Å and in all at 4.13 Å. The real crystal's pattern can be another.", "The remaining notes are on the crystal's structure and ground state.", "r²SCAN puts the magnetic metals Cr, Fe and Co too low in energy beside many of their compounds, so one that has been made can seem unstable, most of all where that element is among its competing phases.", "A non-collinear magnetic order, of which none was calculated, may be lower.", "r²SCAN can give a metal moments that are too large, or that the real one lacks, and can choose the wrong order."], "caution": "The crystal's structure or ground state is in some doubt; see the notes after the results.", "structure": {"cell": {"a": 4.134, "b": 4.587, "c": 6.014}, "sites": [["La", "2a", 0, 0, 0], ["Fe", "2b", 0.5, 0, 0.407], ["C", "4e", 0.5, 0.1524, 0.7171]], "relaxed_in": "r²SCAN", "starting_structure": "a calculated one, made by putting other elements into a structure from the Materials Project or the Crystallography Open Database and relaxing it with the learned potential PET-OMat"}, "values": {"is_altermagnet": false, "largest_spin_moment_within_a_sphere_μB": 1.98}, "ground_state": {"method": "r²SCAN", "program": "dft", "energy_above_hull_meV_per_atom": 29, "magnetic_order": "antiferromagnetic"}, "notes_on_the_results": {"notes": ["It isn't an altermagnet, since a translation takes one spin's atoms to the other's, which makes the two spins' bands the same at every k-point. None of the orders that were searched is one.", "The remaining notes are on the crystal's structure and ground state.", "In its magnetic order, a distortion strains the crystal by up to 0.8% and shifts atoms by up to 0.03 Å, which is averaged out in the structure that is given."]}}